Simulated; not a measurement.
{"formula": "PdSe2", "space_group": "Pbcn", "property": "electric field gradients and quadrupole couplings", "method": {"name": "r²SCAN", "program": "dft", "known_error": "In our tests on 74 crystals, 83 quadrupole couplings of various elements lay typically 10% from the measured ones, and within 25% four times in five, though small ones can be far off."}, "notes": ["The gradients are for atoms at rest. Vzz is the tensor's principal value of largest size."], "caution": "The crystal's structure or ground state is in some doubt; see the notes after the results.", "structure": {"cell": {"a": 5.007, "b": 7.26, "c": 6.86}, "sites": [["Pd", "4c", 0, 0.143, 0.25], ["Se", "8d", 0.199, 0.4087, 0.049]], "relaxed_in": "r²SCAN", "starting_structure": "a calculated one from the Open Quantum Materials Database"}, "values": {"sites": {"Pd": {"Vzz_1e21_V_per_m2": null}, "Se": {"Vzz_1e21_V_per_m2": 29.2, "asymmetry": 0.38, "Vzz_axis": "towards a neighbouring Se"}}}, "ground_state": {"method": "r²SCAN", "program": "dft", "energy_above_hull_meV_per_atom": 110, "magnetic_order": "none"}, "notes_on_the_results": {"notes": ["In 10²¹ V/m², Vzz comes out as −2.17 (asymmetry 0.50) at Pd. That isn't given as a value, since it's what is left of large parts that cancel, on which our codes have disagreed.", "By Löwdin's projections, Se's p orbital along the axis of Vzz holds 1.15 electrons, and the two across it 1.53 each on average. These counts move charge from anions to cations, so they compare only between sites with like neighbours, and to about 0.03 electron. In our tests such counts followed large changes of a gradient, but not always those of about 10%.", "The remaining notes are on the crystal's structure and ground state.", "The crystal lies 110 meV per atom above another structure of this formula, a measured one (COD 1539273) in space group Pbca."]}, "run_times": {"this_property": ["r²SCAN single point with electric field gradients (12 atoms, 756 k-points): 16 s on 16 vCPUs (AMD EPYC).", "r²SCAN single point with electric field gradients (12 atoms, 350 k-points): 20 s on 4 vCPUs (AMD EPYC).", "r²SCAN single point (12 atoms, 350 k-points): 30 s on 4 vCPUs (AMD EPYC).", "Together these used 7.6 vCPU-minutes."]}}